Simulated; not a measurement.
{"formula": "Ca5Co2Sc2O12", "space_group": "C2", "property": "orbital make-up of the electronic states", "method": {"name": "r²SCAN+U (U = 2.3 eV on Co), with Löwdin's projections of the states", "program": "our DFT code", "known_error": "In our tests on eleven compounds of Cr to Ni, VASP's U, which acts on other orbitals than our DFT code's, gave the d states 1 to 9 points more of the valence edge, in one made the lowest empty state another band's, and moved the d states' centre up by up to 0.4 eV and the anion's p down by up to 0.6 in the five where those were compared, while another choice of orbitals often changes a share by 10 to 60% of itself."}, "notes": ["Our DFT code projects the states on free atoms' orbitals, made orthogonal by Löwdin's method, and our own script averages over energy, so counts and shares are approximate.", "A shell's centre is the mean energy of the middle 80% of its filled states, over all its element's atoms, and its marks are the means around their 10% and 90% points. Its count includes its share of the bonds, so a formally empty shell has one too.", "What a shell has below the lowest energy that is counted, as in the 2s bands of N, O and F, is left out, so its count can be short.", "Energies are from the valence-band top, and states are counted down to −12 eV. A shell may have gaps between its marks, so its centre is a mean and needn't be a level. Weight in a distant band can pull a mark far out, and the centre too.", "The U lowers the filled states of the shell that it acts on and raises the empty ones, so these figures depend on its size.", "The shares of the highest filled and the lowest empty state are means over any states that are degenerate with them. Those within 0.3 eV can differ, since a flatter band nearby can outweigh that state.", "The rest of the states lies in shells that aren't named, such as most elements' outer s, or in no orbital, as between the atoms. Most metals' empty p shells aren't projected on, so their neighbours' counts and shares take in part of that weight.", "The empty d shell of Ca is projected on for the shares, and not for the counts.", "The d shells of Ca and Sc are wide enough to take in part of the neighbours' states, so their weight in the filled states can be too high.", "The remaining notes are on the crystal's structure and ground state.", "In our tests on oxides, the gap in r²SCAN with a U missed measured ones by 0.5 eV on average, and was about as often too wide as too narrow.", "r²SCAN+U can choose the wrong magnetic order, or give one to a crystal that really has none."], "caution": "The crystal's structure or ground state is in some doubt; see the notes after the results.", "structure": {"cell": {"a": 8.919, "b": 9.093, "c": 6.329, "beta": 94.89}, "sites": [["Ca", "2a", 0, 0, 0], ["Ca", "4c", 0.1826, 0.544, 0.6267], ["Ca", "4c", 0.1895, 0.6835, 0.1394], ["Co", "4c", 0.25, 0.3626, 0.2457], ["Sc", "2a", 0, 0.362, 0], ["Sc", "2b", 0, 0.874, 0.5], ["O", "4c", 0.0646, 0.7667, 0.7968], ["O", "4c", 0.0711, 0.4726, 0.2812], ["O", "4c", 0.1334, 0.0262, 0.6765], ["O", "4c", 0.1393, 0.197, 0.1443], ["O", "4c", 0.2144, 0.8009, 0.4672], ["O", "4c", 0.2251, 0.4279, 0.9559]], "relaxed_in": "r²SCAN+U (U = 2.3 eV on Co)", "starting_structure": "a calculated one from the Materials Project"}, "values": {"filled_shells": {"Co 3d": {"electrons_per_atom": 6.9, "centre_eV": -3.42, "lower_mark_eV": -5.2, "upper_mark_eV": -0.6}, "Sc 3d": {"electrons_per_atom": 1.3, "centre_eV": -2.34, "lower_mark_eV": -4.3, "upper_mark_eV": -0.9}, "O 2p": {"electrons_per_atom": 5.1, "centre_eV": -1.94, "lower_mark_eV": -4.1, "upper_mark_eV": -0.4}}, "shares_within_0.3_eV_of_the_valence_band_top_percent": {"O 2p": 80, "Co 3d": 16, "Ca 3d": 2, "Sc 3d": 1, "the rest": 2}, "shares_within_0.3_eV_of_the_conduction_band_bottom_percent": {"Co 3d": 69, "O 2p": 25, "Ca 3d": 2, "Sc 3d": 1, "the rest": 2}, "shares_of_the_highest_filled_state_percent": {"O 2p": 70, "Co 3d": 27, "Ca 3d": 1, "the rest": 2}, "shares_of_the_lowest_empty_state_percent": {"Co 3d": 74, "O 2p": 19, "Ca 3d": 2, "Sc 3d": 1, "the rest": 3}}, "ground_state": {"method": "r²SCAN+U", "program": "our DFT code", "energy_above_hull_meV_per_atom": 71, "magnetic_order": "antiferromagnetic", "kind_of_order_is_decided_in_this_method": false}, "notes_on_the_results": {"notes": ["The remaining notes are on the crystal's structure and ground state.", "The crystal's relaxation began in space group P2 with 42 atoms in the primitive cell, and ended within 0.03 Å of the higher symmetry of space group C2.", "The magnetic order is undecided, since the lowest states are too close to rank with confidence.", "The gap depends on the order: in r²SCAN+U and on the same k-points, another state, with a net moment of 1.0 μB per formula unit, has a gap that is 0.08 eV narrower.", "The electrons with a U may settle in several states, and this is the lowest that a search found in this cell."]}, "run_times": {"this_property": ["Our DFT code, r²SCAN+U single point with density of states, 2 runs (42 atoms, 36 k-points, 378-point k-mesh for the density of states, spin-polarised): 4.3 to 7.7 min each on 16 vCPUs.", "Of these, the runs added for the analysis of the shells (methods run: r²SCAN+U) used 2.0 vCPU-hours.", "Of these, the runs added for the analysis of the band edges (methods run: r²SCAN+U) used 70 vCPU-minutes.", "A calculation may also rest on runs that weren't added for it."]}}